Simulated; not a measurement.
{"formula": "Nb2Ru3Ga", "space_group": "P4/mmm", "property": "electric field gradients and quadrupole couplings", "method": {"name": "r²SCAN", "program": "dft", "known_error": "In our tests on 74 crystals, none a known magnet or with a U, 83 quadrupole couplings lay typically 10% from the measured ones, but small ones can be far off, and in four salts with nearly degenerate d orbitals Fe's Mössbauer splittings were mostly 1.6 to 3 times too large."}, "notes": ["The gradients are for atoms at rest. Vzz is the tensor's principal value of largest size. A coupling is the size of eQVzz/h, for the isotope's tabulated quadrupole moment Q (Stone, IAEA, INDC(NDS)-0833, 2021). A site's number counts its element's sites in the structure's order.", "The gradients are those of the magnetic state, whose order, uneven filling of the orbitals or slight distortion can give a site a gradient or an asymmetry that the structure's symmetry forbids. Where it makes a site's atoms differ, the largest is given. An NQR line leaves out the hyperfine field of that order, which would split it."], "caution": "Some of these results are doubtful; see the notes after them.", "structure": {"cell": {"a": 3.13, "c": 9.204}, "sites": [["Nb", "2g", 0, 0, 0.1746], ["Ru", "1c", 0.5, 0.5, 0], ["Ru", "2h", 0.5, 0.5, 0.34], ["Ga", "1b", 0, 0, 0.5]], "relaxed_in": "r²SCAN", "starting_structure": "a calculated one from the Alexandria database"}, "values": {"sites": {"Nb": {"Vzz_1e21_V_per_m2": 2.85, "asymmetry": 0.0, "isotope": "93Nb", "quadrupole_coupling_size_MHz": 22.1, "highest_NQR_line_MHz": 3.68}, "Ru1": {"Vzz_1e21_V_per_m2": -2.04, "asymmetry": 0.0, "isotope": "101Ru", "quadrupole_coupling_size_MHz": 22.7, "highest_NQR_line_MHz": 6.8}, "Ru2": {"Vzz_1e21_V_per_m2": -5.39, "asymmetry": 0.0, "isotope": "101Ru", "quadrupole_coupling_size_MHz": 60.0, "highest_NQR_line_MHz": 18.0}, "Ga": {"Vzz_1e21_V_per_m2": -4.13, "asymmetry": 0.0, "Vzz_axis": "along c", "isotope": "69Ga", "quadrupole_coupling_size_MHz": 17.1, "highest_NQR_line_MHz": 8.53}}}, "ground_state": {"method": "r²SCAN", "program": "dft", "energy_above_hull_meV_per_atom": 100, "magnetic_order": "ferromagnetic", "kind_of_order_is_decided_in_this_method": false}, "notes_on_the_results": {"notes": ["By Löwdin's projections, Ga's p orbital along the axis of Vzz holds 0.86 electrons, and the two across it 0.72 each on average. These counts move charge from anions to cations, so they compare only between sites with like neighbours, and to about 0.03 electron. In our tests an imbalance of under 0.2 electron followed the gradient poorly.", "At Nb, Ru1 and Ru2, a coarser mesh of k-points may change the gradient by up to a quarter, or by 0.04 × 10²¹ V/m² where it is small.", "The remaining notes are on the crystal's structure and ground state.", "The magnetic order is undecided, since the lowest states are too close to rank with confidence. DFT often gives a metal weak moments that the real one lacks, so this one's may not be real."]}, "run_times": {"this_property": ["r²SCAN single point with electric field gradients, 2 runs (6 atoms, spin-polarised): 24 s (2,000 k-points) and 71 s (4,332 k-points) on 16 vCPUs (Intel Xeon).", "r²SCAN single point (6 atoms, 968 k-points, spin-polarised): 69 s on 4 vCPUs (Intel Xeon).", "Together these used 30 vCPU-minutes."]}}